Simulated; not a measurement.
{"formula": "BaFeAm2S5", "space_group": "I4/mcm", "property": "band gap", "method": {"name": "HSE06, without phonons or spin–orbit coupling", "program": "dft"}, "notes": ["HSE06 exaggerates a metal's splitting of the spins, and can make a half-metal of one that really has no such gap, or no moments.", "The calculation keeps the crystal's symmetry, so it could miss a gap that needs orbitals or charges to order, or atoms to pair.", "The remaining notes are on the crystal's structure and ground state.", "Nearly all the compounds of Am from which the hull is built are copies of like elements' compounds, so a missing competing phase is likelier than usual.", "A partly filled 5f shell has several states in r²SCAN, and a calculation can end in one that is up to 0.1 eV per atom above the lowest, with another gap and another ranking of the magnetic orders. In our tests against measurement, r²SCAN bound trivalent americium too weakly, by about 0.8 eV for each Am atom, and tetravalent by 0.4. So it can make americium divalent where it really isn't.", "The ground state's moments on americium are the spins alone, without the orbital moments that spin–orbit coupling brings. In trivalent americium, the usual kind, the orbital moment cancels the spin, so americium may really have no moment.", "r²SCAN puts the filled 5f levels of americium too high and the empty ones too low, which can close a gap, and then makes its magnetic order unreliable.", "Without a U, r²SCAN can turn an insulating sulfide or selenide with moments into a metal, as r²SCAN did GaV₄S₈ in our tests, though most such metals had no gap in HSE06 either.", "r²SCAN can give a metal moments that are too large, or that the real one lacks, and can choose the wrong order."], "caution": "Some of these results are doubtful; see the notes after them.", "structure": {"cell": {"a": 7.852, "c": 13.4}, "sites": [["Ba", "4a", 0, 0, 0.25], ["Fe", "4b", 0, 0.5, 0.25], ["Am", "8h", 0.1625, 0.6625, 0], ["S", "4c", 0, 0, 0], ["S", "16l", 0.1504, 0.6504, 0.3618]], "relaxed_in": "r²SCAN", "starting_structure": "a guess, made by putting other elements into another crystal's structure, with its cell estimated from like compounds, by learned potentials and a fit to DFT's volumes"}, "values": {"band_gap_eV": 0.0, "gap_of_one_spin_eV": 3.32}, "ground_state": {"method": "r²SCAN", "program": "dft", "energy_above_hull_meV_per_atom": 8, "band_gap_eV": 0.0, "band_gap_with_spin_orbit_eV": 0.0, "magnetic_order": "ferrimagnetic"}, "notes_on_the_results": {"notes": ["It is a half-metal in HSE06: the minority spin has a gap of 3.32 eV, with the Fermi level about 1.3 eV above the gap's lower edge.", "HSE06's state is the lower of two that were found with the d or f orbitals filled differently, by 2 meV per atom.", "In r²SCAN it is a half-metal too."], "on_the_method": {"known_error": "In our tests HSE06 and r²SCAN disagreed on which magnets are half-metals, as on Co₂MnSi and Co₂FeSi, and we have no test of one spin's gap against measurement."}}, "run_times": {"this_property": ["HSE06 single point with band energies, 2 runs (18 atoms, 75 k-points, bands at 12 k-points, spin-polarised): 14 to 55 min each on 32 vCPUs (Intel Xeon).", "PBEsol+U single point, 5 runs (18 atoms, 2×2×2 k-mesh, spin-polarised): 22 s to 3.0 min each on 4 vCPUs (Intel Xeon), summing to 5.7 min.", "PBEsol+U search for the lowest filling of the orbitals (18 atoms, 2×2×2 k-mesh, spin-polarised, light settings): 12 min on 4 vCPUs (Intel Xeon).", "Together these used 38 vCPU-hours."]}}